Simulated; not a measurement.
{"formula": "Mg2Mo3O8", "space_group": "P6_3mc", "property": "point defect", "of": {"defect": "Cl on O's site", "site": ["O", "2a", 0, 0, 0.0543]}, "method": {"name": "r²SCAN supercell at one k-point, searched from several starting structures in PBEsol, relaxed in VASP, given its energies by single points in our DFT code, corrected for its size, and set against HSE06's band edges", "program": "VASP 6.6.1 for the supercells' structures, with our DFT code for their energies, our DFT code for the band edges and the permittivity, and pydefect 0.10.1 for the correction", "known_error": "Twenty donors' levels were 0.15 eV from measured ones on average, but the seven deeper than 0.1 eV were 0.4 off and the worst 1.4; formation energies were 0.5 eV off for Schottky and Frenkel pairs, nearly all in halides, and a like calculation of neutral oxygen vacancies was 0.8 eV off. All those tests but the oxygen vacancies' had VASP's energies for the supercells, and not our DFT code's. The cells weren't relaxed again in our DFT code, which would usually change the energies only slightly. A capture's relaxation and emission peak are more sensitive to that."}, "notes": ["Only the nearest neighbours are listed, so longer bonds may be left out. In such a compound of Mo, HSE06's gap may be too wide as well as too narrow, and the levels' depths err with it. The edges' error also passes into the formation energies of charged states, and of those with a shallow or localised carrier.", "The remaining notes are on the crystal's structure and ground state.", "The gap in r²SCAN is typically 20 to 30% too narrow, by our tests."], "caution": "Some of these results are doubtful; see the notes after them.", "structure": {"cell": {"a": 5.754, "c": 9.923}, "sites": [["Mg", "2b", "1/3", "2/3", 0], ["Mg", "2b", "1/3", "2/3", 0.4355], ["Mo", "6c", 0.1455, 0.8545, 0.6968], ["O", "2a", 0, 0, 0.0543], ["O", "2b", "1/3", "2/3", 0.8024], ["O", "6c", 0.1674, 0.8326, 0.3138], ["O", "6c", 0.4875, 0.5125, 0.5806]], "relaxed_in": "r²SCAN", "starting_structure": "a measured one from the Crystallography Open Database"}, "values": {"host_band_gap_eV": 2.98, "stable_charges": [1, 0, -1], "transition_levels": [{"charges": "+1/0", "above_valence_band_eV": 2.05, "below_conduction_band_eV": 0.94, "kind": "electron localised at the defect"}, {"charges": "0/-1", "above_valence_band_eV": null, "below_conduction_band_eV": null}], "formation_energy_with_fermi_level_at_valence_band_top_eV": {"+1": -0.53, "0": 1.51, "-1": 4.49}, "formation_energy_with_fermi_level_in_mid_gap_eV": 0.96, "growth_for_these_energies": {"favours_the_defect": "most", "chemical_potentials_from_elements_at_0_K_eV": {"Cl": -1.76, "O": -3.21}, "in_equilibrium_with": ["elemental Mo", "solid MgCl₂ from the Materials Project", "solid MoCl₂ from the Materials Project"]}, "unpaired_electrons": {"+1": 0, "0": 1, "-1": 0}, "capture_of_a_carrier": {"charge_before": 0, "captures": "hole", "zero_phonon_line_eV": 2.05, "relaxation_energy_eV": 0.51, "mean_phonon_energy_meV": 75, "huang_rhys_factor": 6.8, "classical_barrier_to_nonradiative_capture_eV": 1.17, "emission_peak_if_radiative_eV": 1.54, "emission_width_at_300_K_eV": 0.49}}, "ground_state": {"method": "r²SCAN", "program": "our DFT code", "energy_above_hull_meV_per_atom": 0, "magnetic_order": "none"}, "notes_on_the_results": {"notes": ["Charges from +1 to −1 were calculated, in a supercell of 78 atoms whose images lie 9.9 Å apart. There, at one mean-value k-point, away from Γ, VASP relaxed nine defect structures with PBEsol, and then, with r²SCAN, the best at each charge that the defect held. A relaxation stops, often at its first step in the second functional, once it is predicted to gain under 4 meV more in the first or 8 meV in the second, and that gain is counted. One that runs out of steps may have up to 50 meV left. The size correction (after Kumagai and Oba) uses a static permittivity of 6.8 to 13.8 by axis. Of three sites it is on the one that is lowest at a charge of +1, by 0.46 and 0.74 eV in PBEsol. Its other charges were started only there, and on another site its levels may differ. Of the four sites that O has, only three were calculated.", "Aligned by the mean electrostatic potential, HSE06's valence-band top lies 0.58 eV below r²SCAN's, and its conduction-band bottom 0.41 eV above r²SCAN's, whose gap is 1.99 eV with the supercell's settings. Unless it is said below, a deep level stays put while those edges move, so its depth changes by that edge's shift.", "The formation energies and levels are from single points in our DFT code with r²SCAN, at the same k-point, on the structures that VASP relaxed: the perfect cell's and the defect's at charges of +1, 0 and −1, and also as the trapped electron distorts it. The elements' energies are our DFT code's too, as the chemical potentials are. The structures, the spins, the orbitals that decide which states count and the relaxation that follows a capture are VASP's. So are r²SCAN's own gap and band edges above, and the energy by which the perfect crystal traps a carrier, which therefore compares only roughly with the energies here.", "At the level (+1/0) the electron is localised on a single Mo (one with 1 Cl and 5 O neighbours). Its energy is taken from the orbital that it fills, in the distorted cell with that orbital empty, since r²SCAN would spread it out, and moves with the conduction-band bottom from r²SCAN to HSE06. The level (0/−1) isn't settled, since if the localised electron comes out too deep, it comes out too near the conduction band. The crossing (+1/−1) doesn't depend on that, and lies 2.51 eV above the valence-band top.", "At a charge of +1, it has 3 Mo at 2.34 Å and 3 O at 2.65 Å, where O had 3 Mo at 2.03 Å, and lies 0.4 Å off the site. At a charge of −1, it has 3 Mo at 2.33 Å and 3 O at 2.62 Å, where O had 3 Mo at 2.03 Å, and lies 0.4 Å off the site. At a charge of 0 the defect has the localised electron. 62% of its orbital is on one Mo, with 16% in all on two O nearby. The Mo's 5 bonds to O, of 1.96 to 2.10 Å, lengthen by between 0.01 and 0.08 Å, and its bond to Cl, of 2.34 Å, hardly changes.", "At a charge of 0 the defect can capture a hole from the valence-band top, which frees 2.05 eV. The atoms then move, by 0.8 amu^½ Å in mass-weighted distance, and give 0.51 eV to phonons, so the emission peaks at 1.54 eV. Of that relaxation, 0.20 eV is the correction for the cell's size, mostly for the ions' polarisation beyond it. The motion and its forces are only those within the cell. By the forces that set off that motion, the phonons' mean energy is 75 meV, and so the Huang–Rhys factor is 6.8. That makes the band 0.46 eV wide at half its height in the cold, and 0.49 eV at 300 K. The two states' parabolas cross 1.2 eV up, which is the classical barrier to capture without light. Any error in HSE06's gap passes into these energies. Stiff modes rule the phonons' mean energy, so the Huang–Rhys factor is a lower bound. The hole is taken from its band's edge, though by this method it first traps itself in this crystal, by 0.61 eV, which would lower the zero-phonon line by as much. In our tests in GaN, this method's emission peaks were 0.15 to 0.9 eV too low.", "By this method an electron also traps itself in the perfect crystal, by 0.42 eV, so no more than the rest of its depth binds it to the defect.", "These numbers aren't settled, and are only for information. Counted from the valence-band top, the runs put the level (0/−1) at 2.97 eV.", "Cl₂ and O₂ are taken as no richer than at 1000 K and 1 bar, and all else is at 0 K. With the Fermi level less than 0.53 eV above the valence-band top its energy is below zero, so it would form until it had pushed the Fermi level back."]}, "run_times": {"this_property": ["Our DFT code, r²SCAN single point, 6 runs: from 14 s (26 atoms, 48 k-points) to 75 s (78 atoms, 1 k-point, spin-polarised) on 4 vCPUs (Intel Xeon), summing to 3.9 min.", "Our DFT code, HSE06 single point with band energies (26 atoms, 48 k-points, bands at 1 k-point): 59 s on 16 vCPUs (AMD EPYC).", "Our DFT code, r²SCAN single point with band energies, 2 runs (26 atoms, 75 k-points): 21 s (bands at 4 k-points) and 58 s (bands at 13 k-points) on 4 vCPUs (Intel Xeon).", "Our DFT code, r²SCAN DFPT Γ-point phonons, permittivity and Born charges with their ground state (26 atoms, 75 k-points, further k-points of its own for the field's response): 3.0 min on 16 vCPUs (Intel Xeon).", "pydefect, finite-size charge corrections, 16 runs: 2 to 5 s each on 4 vCPUs (AMD EPYC), summing to 51 s.", "Its runs, timed or not, include those on the perfect crystal, and any on an element, but not those behind its hull of competing phases."]}}